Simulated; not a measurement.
{"formula": "AsSeI", "space_group": "P2_1/c", "property": "relaxed structure and ground state", "method": {"name": "revPBE", "program": "dft", "in_general": "The crystal is relaxed with density functional theory in a plane-wave PAW code, using revPBE, a GGA functional, with spin. DFT starts from a learned potential's guess (PET-MAD or PET-OMat) where that lies near the starting structure, and from the starting structure too where the guess goes far. A few collinear magnetic orders are tried wherever a moment survives, and the relaxation keeps the starting symmetry unless such an order lowers it. All this is at 0 K, for perfectly ordered crystals, without zero-point energy, spin–orbit coupling, a Hubbard U or long-range dispersion forces.", "caveats": ["Spin–orbit coupling, which is left out, may narrow this gap. In our tests on 207 iodides, pooled over methods from PBE and r²SCAN to hybrids and G₀W₀, it took 0.2 eV off the gap in the median, and up to 0.5."]}, "caution": "Some of these results are doubtful; see the notes after them.", "structure": {"cell": {"a": 12.792, "b": 5.052, "c": 17.529, "beta": 139.34}, "sites": [["As", "4e", 0.1681, 0.3497, 0.3417], ["Se", "4e", 0.0562, 0.7126, 0.2036], ["I", "4e", 0.3255, -0.0845, 0.0397]], "relaxed_in": "revPBE", "starting_structure": "a measured one from the Crystallography Open Database", "before_relaxation": {"space_group": "P2_1/c", "cell": {"a": 8.839, "b": 4.189, "c": 12.729, "beta": 129.99}, "sites": [["As", "4e", 0.2187, 0.1378, 0.3608], ["Se", "4e", 0.0844, 0.5389, 0.1814], ["I", "4e", 0.3577, 0.0106, 0.0819]]}}, "values": {"volume_Å3_per_atom": 61.51, "density_g_per_cm3": 2.53, "formation_energy_eV_per_atom": -0.158, "band_gap_eV": 2.14, "least_direct_gap_eV": 2.14, "magnetic_order": "none"}, "measured": ["The calculation began from the structure of COD 1530126 (Doklady Akademii Nauk SSSR 251, 1396, 1980)."], "notes_on_the_results": {"notes": ["Relaxed AsSeI: space group P2_1/c, 12 atoms in the primitive cell, 61.51 Å³ per atom, 2.53 g/cm³", "Neighbours: As has 2 Se at 2.43 and 2.45 Å and 1 I at 2.63 Å [AsSe₂I trigonal pyramid]. Se has 2 As at 2.43 and 2.45 Å (101° apart). I has 1 As at 2.63 Å.", "The strongest bonds, judged by their lengths, form chains, and the shortest contact between those is As–I at 5.10 Å.", "DFT ends in this structure from a learned potential's guess, which lay near the starting structure.", "Formation energy: −0.158 eV per atom, from grey As (space group R-3m), trigonal Se (space group P3_121) and solid I₂ (space group Cmce).", "Magnetism: no moments survive from a start with parallel spins.", "Band gap (revPBE): 2.14 eV, direct, at the zone-boundary point k = (0.5, 0, −1). The valence bands are as high at Γ, to within 0.01 eV. Spin–orbit coupling, which is left out, may narrow this gap. In our tests on 207 iodides, pooled over methods from PBE and r²SCAN to hybrids and G₀W₀, it took 0.2 eV off the gap in the median, and up to 0.5. Here k is in the reciprocal axes of the conventional cell."], "on_the_method": {"caveats": ["Its layers, chains or molecules are all but unbound in this functional, so its volume probably depends on where the relaxation stopped."]}}, "run_times": {"this_calculation": ["revPBE single point (12 atoms, 24 k-points, spin-polarised): 34 s on 4 vCPUs (Intel Xeon).", "revPBE relaxation, unconverged (12 atoms, 24 k-points, 30 steps): 4.2 min on 4 vCPUs (AMD EPYC).", "revPBE relaxation (12 atoms, 12 k-points, 2 steps): 31 s on 4 vCPUs (Intel Xeon).", "revPBE relaxation (12 atoms, 60 k-points, 2 steps): 13 s on 16 vCPUs (AMD EPYC).", "revPBE single point with band energies (12 atoms, 12 k-points, bands at 47 k-points): 14 s on 16 vCPUs (AMD EPYC).", "revPBE single point with band energies, 2 runs (12 atoms, 12 k-points): 20 s (bands at 22 k-points) and 25 s (bands at 11 k-points) on 4 vCPUs.", "Together these used 31 vCPU-minutes."]}}